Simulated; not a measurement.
{"formula": "Ba2ZnP2", "space_group": "Cmc2_1", "property": "Pockels effect", "method": {"name": "r²SCAN perturbation theory for χ⁽²⁾, the Raman tensors and the Born charges, and r²SCAN+rVV10 finite displacements for the vibrations at Γ, in a clamped cell at 0 K and at low optical frequency", "program": "The DFT code, with our own scripts for combining those by Veithen, Gonze and Ghosez's formula", "known_error": "The error of these figures isn't known, since our tests against measurement counted no such run."}, "caution": "Some of these results are doubtful; see the notes after them.", "values": {"largest_r_pm_per_V": null, "largest_n3r_pm_per_V": null, "largest_n3r_over_the_permittivity_along_the_field_pm_per_V": null}, "structure": {"cell": {"a": 4.266, "b": 17.926, "c": 7.732}, "sites": [["Ba", "4a", 0, 0.0306, 0], ["Ba", "4a", 0, 0.2094, 0.3133], ["Zn", "4a", 0, 0.3827, 0.0971], ["P", "4a", 0, 0.1599, 0.7154], ["P", "4a", 0, 0.4253, 0.8046]], "relaxed_in": "r²SCAN+rVV10", "starting_structure": "a calculated one from the Open Quantum Materials Database"}, "ground_state": {"method": "r²SCAN+rVV10", "program": "dft", "energy_above_hull_meV_per_atom": 31, "magnetic_order": "none"}, "notes_on_the_results": {"notes": ["This run failed a check, so its figures are only in these notes, as calculated, and aren't given as values. In r²SCAN+rVV10 the gap is only 0.27 eV, under our limit of 0.3 eV, below which a response of third order may be far off.", "The electrons' response keeps r²SCAN's own gap, which is about 0.3 eV on its k-mesh, though a mesh can miss the band edges. The cell is clamped, as above its acoustic resonances, so the part that a piezoelectric strain adds is left out.", "r in pm/V, with its electrons' and its ions' parts in brackets, and x, y and z along a, b and c: r₃₃ = −3.65 (−3.12, −0.53), r₂₃ = −3.61 (−2.85, −0.76), r₄₂ = −2.88 (−2.70, −0.18), r₅₁ = −1.48 (−1.27, −0.21), r₁₃ = −0.50 (−1.15, +0.65), and symmetry gives the rest.", "The largest coefficient for any polarisation of the light and direction of the field is 4.63 pm/V, for light polarised at θ = 45° from z and φ = 90° from x, and a field at θ = 38° from z and φ = 90° from x. The clamped permittivity along that field is 16.6.", "Of that coefficient, taken as positive, the electrons give +4.02 pm/V and the ions +0.61. The ions' largest parts come from the vibrations at 128 cm⁻¹ (−0.73 pm/V, with its kinetic energy 40% on Ba, 38% on Zn and 22% on P), 276 cm⁻¹ (+0.48 pm/V, with 80% on P and 18% on Zn) and 222 cm⁻¹ (+0.38 pm/V, with 86% on P and 10% on Zn).", "The electrons' refractive index n at low frequency is 3.080 for light polarised along a, 2.859 along b and 2.936 along c. A field E changes the refractive index n by −n³rE/2.", "The product n³r reaches 113 pm/V, for about the same light and field as r.", "The ratio of n³r to the clamped permittivity along the field reaches 6.80 pm/V, for about the same light and field as r.", "The remaining notes are on the crystal's structure and ground state.", "The crystal lies 31 meV per atom above another structure of this formula, one built by analogy with a form of Ba₂ZnAs₂, in space group Ibam.", "In r²SCAN+rVV10, a gap as narrow as this crystal's is often half the real one, or less."]}, "run_times": {"this_property": ["r²SCAN DFPT Raman tensors and χ⁽²⁾ with their ground state (10 atoms, 36 k-points, 864-point k-mesh for the density and further k-points of its own for the field's response): 15 min on 16 vCPUs (Intel Xeon).", "r²SCAN+rVV10 finite-difference Γ-point phonons with their ground state (10 atoms, 160 k-points): 3.2 min on 16 vCPUs (Intel Xeon).", "r²SCAN DFPT permittivity and Born charges with their ground state (10 atoms, 160 k-points, 1,080-point k-mesh for the density and further k-points of its own for the field's response): 3.0 min on 16 vCPUs (Intel Xeon).", "Together these used 5.6 vCPU-hours."]}}